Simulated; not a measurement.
{"formula": "CuAlGeS4", "space_group": "I-4", "property": "point defect", "of": {"defect": "Ge vacancy"}, "method": {"name": "r²SCAN supercell at one k-point, searched from several starting structures in PBEsol, corrected for its size, and set against HSE06's band edges", "program": "VASP 6.6.1, with our DFT code for the band edges and the permittivity, and pydefect 0.10.1 for the correction"}, "notes": ["Charges from +2 to −4 were calculated, in a supercell of 56 atoms whose images lie 10.7 Å apart. There, at one mean-value k-point, away from Γ, VASP relaxed 38 defect structures with PBEsol, and then, with r²SCAN, the best at each charge that the defect held. A relaxation stops, often at its first step in the second functional, once it is predicted to gain under 4 meV more in the first or 8 meV in the second, and that gain is counted. One that runs out of steps may have up to 50 meV left. The size correction (after Kumagai and Oba) uses a static permittivity of 7.8 to 9.2 by axis.", "The remaining notes are on the crystal's structure and ground state.", "r²SCAN puts Cu's and Ag's filled d levels too high, so such a compound's gap is typically 0.6 to 1.1 eV too narrow, and can close."], "caution": "Some of these results are doubtful; see the notes after them.", "values": {"host_band_gap_eV": 2.97, "stable_charges": [1, 0, -1, -2, -3], "further_charges_may_be_stable": true, "transition_levels": [{"charges": "+1/0", "above_valence_band_eV": 0.61, "below_conduction_band_eV": 2.36}, {"charges": "0/-1", "above_valence_band_eV": 2.01, "below_conduction_band_eV": 0.96}, {"charges": "-1/-2", "above_valence_band_eV": 2.17, "below_conduction_band_eV": 0.8}, {"charges": "-2/-3", "above_valence_band_eV": 2.73, "below_conduction_band_eV": 0.24}], "formation_energy_with_fermi_level_at_valence_band_top_eV": {"+2": 1.53, "+1": 1.3, "0": 1.91, "-1": 3.92, "-2": 6.09, "-3": 8.83, "-4": 11.85}, "formation_energy_with_fermi_level_in_mid_gap_eV": 1.91, "growth_for_these_energies": {"favours_the_defect": "most", "chemical_potentials_from_elements_at_0_K_eV": {"Ge": -1.13}, "in_equilibrium_with": ["solid GeS₂ from the Materials Project", "solid CuAl₅S₈ from the Materials Project", "solid Cu₃GeS₄ from Alexandria"]}, "opposite_growth": {"chemical_potentials_from_elements_at_0_K_eV": {"Ge": 0.0}, "in_equilibrium_with": ["elemental Ge"], "adds_to_formation_energy_eV": 1.13}, "unpaired_electrons": {"+1": 1, "0": 0, "-1": 1, "-2": 0, "-3": 1}, "capture_of_a_carrier": {"charge_before": -1, "captures": "hole", "zero_phonon_line_eV": 2.01, "relaxation_energy_eV": 0.9, "mean_phonon_energy_meV": 17, "huang_rhys_factor": 52.9, "classical_barrier_to_nonradiative_capture_eV": 0.34, "emission_peak_if_radiative_eV": 1.11, "emission_width_at_300_K_eV": 0.52}}, "structure": {"cell": {"a": 5.338, "c": 10.031}, "sites": [["Cu", "2a", 0, 0, 0], ["Al", "2b", 0, 0, 0.5], ["Ge", "2c", 0, 0.5, 0.25], ["S", "8g", 0.2452, 0.2498, 0.3719]], "relaxed_in": "r²SCAN", "starting_structure": "a calculated one, made by putting other elements into a structure from the Materials Project or the Crystallography Open Database and relaxing it with the learned potential PET-OMat"}, "ground_state": {"method": "r²SCAN", "program": "our DFT code", "energy_above_hull_meV_per_atom": 0, "magnetic_order": "none"}, "notes_on_the_results": {"notes": ["Aligned by the mean electrostatic potential, HSE06's valence-band top lies 0.67 eV below r²SCAN's, and its conduction-band bottom 0.23 eV above r²SCAN's, whose gap is 2.08 eV with the supercell's settings. Unless it is said below, a deep level stays put while those edges move, so its depth changes by that edge's shift.", "At a charge of −3, with one unpaired electron and 73% of the atoms' spin on two S, its 4 nearest S (at first 2.23 Å away) move by up to 0.1 Å outwards and 0.3 Å inwards. At a charge of −2, its 4 nearest S (at first 2.23 Å away) move by up to 0.1 Å outwards and 0.5 Å inwards, and two S have formed a bond of 2.14 Å. At a charge of −1, with one unpaired electron and 75% of the atoms' spin on two S, its 4 nearest S (at first 2.23 Å away) move by 0.2 to 0.5 Å inwards, and two S have formed a bond of 2.14 Å. At a charge of 0, its 4 nearest S (at first 2.23 Å away) move about 0.45 Å inwards, and 4 atoms have between them formed 2 S–S bonds of 2.13 Å. At a charge of +1, with one unpaired electron and 61% of the atoms' spin on four Cu and two S, its 4 nearest S (at first 2.23 Å away) move about 0.4 Å inwards, and 4 atoms have between them formed 2 S–S bonds of 2.11 Å.", "At a charge of −4 it or the atoms near it can rearrange, but the best such structure that was found misses being stable by 0.06 eV where it comes nearest: its 4 nearest S (at first 2.23 Å away) move about 0.1 Å outwards.", "At a charge of −1 the defect can capture a hole from the valence-band top, which frees 2.01 eV. The atoms then move, by 4.6 amu^½ Å in mass-weighted distance, and give 0.90 eV to phonons, so the emission peaks at 1.11 eV. Of that relaxation, 0.07 eV is the correction for the cell's size, mostly for the ions' polarisation beyond it. The motion and its forces are only those within the cell. By the forces that set off that motion, the phonons' mean energy is 17 meV, and so the Huang–Rhys factor is 53. That makes the band 0.29 eV wide at half its height in the cold, and 0.52 eV at 300 K. The two states' parabolas cross 0.34 eV up, which is the classical barrier to capture without light. Any error in HSE06's gap passes into these energies. Stiff modes rule the phonons' mean energy, so the Huang–Rhys factor is a lower bound. In our tests in GaN, this method's emission peaks were 0.15 to 0.9 eV too low.", "At a charge of −2 or above, the vacancy's holes can bond the anions around it in many ways. So further starting structures brought those anions together, or moved one towards the empty site. The most promising new structures, if any, were also relaxed in r²SCAN, and count where it finds them clearly lower. A still lower one isn't ruled out. That near the conduction-band bottom, and at so high a charge, (−2/−3) may not lie in the gap at all, given the error of the correction for the cell's size.", "With the Fermi level at the conduction-band bottom, Al on Ge's site and a distant vacancy of Al together cost 3.3 eV less, so there this vacancy may turn into such a pair. The closed shell at a charge of −4 didn't come out stable, but may be, since in r²SCAN the size correction and the valence-band top's move to HSE06's come to over two thirds of its level's height.", "With the Fermi level less than 0.03 eV below the conduction-band bottom its energy is below zero, so it would form until it had pushed the Fermi level back.", "At a charge of +2, where it isn't stable, the last carriers may be the band's own, which only so small a cell holds near the defect. The size correction reaches 4.3 eV, so the energy at a charge of −3 and −4 is less sure. The level (+1/0) lies inside r²SCAN's own valence band, and would leave the gap if it moved with that edge to HSE06's. By this method, the last electron at a charge of −3 is bound hardly more deeply, if at all, than one that traps itself in the perfect crystal, which gains perhaps 0.16 eV with its self-interaction avoided. So it may belong or pass to the host, and that charge may not be stable. The charge −1 is stable by only 0.08 eV, which is within this method's error, so it may not be stable at all. HSE06 often makes so wide a gap too narrow, by a few tenths of an eV or, in the widest, by over 2 eV, so levels may lie further from one edge or both than is given, and one just inside the true gap may be missed. The edges' error also passes into the formation energies of charged states, and of those with a shallow or localised carrier."], "on_the_method": {"known_error": "This sort of defect wasn't checked systematically, but donors' levels deeper than 0.1 eV were 0.4 eV from measured ones on average, and anion vacancies' 0.6 eV; formation energies were 0.5 eV off for Schottky and Frenkel pairs, nearly all in halides, and a like calculation of neutral oxygen vacancies was 0.8 eV off."}}, "run_times": {"this_property": ["Our DFT code, r²SCAN single point (7 atoms, 75 k-points): 5 s on 4 vCPUs (AMD EPYC).", "Our DFT code, HSE06 single point with band energies (7 atoms, 75 k-points, bands at 5 k-points): 46 s on 16 vCPUs (AMD EPYC).", "Our DFT code, r²SCAN single point with band energies (7 atoms, 128 k-points, bands at 4 k-points): 8 s on 4 vCPUs (Intel Xeon).", "Our DFT code, r²SCAN DFPT Γ-point phonons, permittivity and Born charges with their ground state (7 atoms, 5×5×5 k-mesh, further k-points of its own for the field's response): 20 s on 16 vCPUs (AMD EPYC).", "pydefect, finite-size charge corrections, 44 runs: 1 to 3 s each on 4 vCPUs, summing to 95 s.", "Its runs, timed or not, include those on the perfect crystal, and any on an element, but not those behind its hull of competing phases."]}}